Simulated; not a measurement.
{"formula": "VPtSi", "space_group": "Pnma", "property": "refractive index and optical absorption", "method": {"name": "r²SCAN by independent particles, moved to HSE06's gap, without excitons, local fields, phonons or spin–orbit coupling", "program": "dft", "known_error": "We have no test on magnets, and in our tests on 54 other crystals with direct gaps over 1.2 eV, it missed the refractive index measured below the gap by 3% on average."}, "notes": ["In a magnet one shift for all transitions is crude, and those within an ion's own shell, which colour many such crystals, are missing. If p, d or f levels of Pt form a band edge, spin–orbit coupling mixes them, which can brighten a weak or forbidden transition, though not one that parity forbids, and can shrink the spread between polarisations.", "HSE06 can open a false gap in a magnetic chalcogenide, pnictide or intermetallic compound of V, Cr, Fe, Co or Ni that is really a metal, or make a real gap far too wide: in one of our tests three times the measured one.", "The onsets share the error of HSE06's gap. In our tests on 44 magnetic insulators of 3d metals, HSE06 missed the measured gap, mostly an edge of absorption, by 0.7 eV on average, and was usually too wide.", "Coordinates of k are in the reciprocal axes of the conventional cell.", "The remaining notes are on the crystal's structure and ground state.", "r²SCAN can choose the wrong magnetic order, or give one to a crystal that really has none."], "caution": "The crystal's structure or ground state is in some doubt; see the notes after the results.", "structure": {"cell": {"a": 6.209, "b": 3.852, "c": 7.227}, "sites": [["V", "4c", 0.0284, 0.25, 0.1745], ["Pt", "4c", 0.1513, 0.25, 0.5651], ["Si", "4c", 0.2595, 0.25, 0.8768]], "relaxed_in": "r²SCAN", "starting_structure": "a calculated one from the Alexandria database"}, "values": {"refractive_index_at_long_wavelengths": 5.86, "electronic_permittivity": 34.4, "refractive_index_at_589_nm": 4.13, "refractive_index_at_589_nm_by_polarisation": {"along a": 3.33, "along b": 5.01, "along c": 4.01}, "birefringence_at_long_wavelengths": 0.233, "birefringence_at_589_nm": 1.675, "abbe_number": null, "onset_of_direct_absorption_at_1_per_μm_eV": 0.5, "onset_above_band_gap_eV": 0.07, "onset_of_direct_absorption_at_10_per_μm_eV": 0.83, "direct_absorption_at_589_nm_per_μm": 61, "efficiency_of_an_ideal_solar_cell_0.5_μm_thick_by_direct_absorption_percent": 11.2}, "ground_state": {"method": "r²SCAN", "program": "dft", "energy_above_hull_meV_per_atom": 0, "magnetic_order": "antiferromagnetic"}, "notes_on_the_results": {"notes": ["Every transition is moved up by 0.14 eV, which makes the least direct gap 0.50 eV, as in HSE06. The band gap in HSE06 is 0.43 eV, and without phonons nothing is absorbed between the two.", "The transition across r²SCAN's least direct gap, at a point near k = (0, 0.09, 0), is weak: its Kane energy 2|p|²/m is 0.34 eV, as a mean over polarisations (1.0 along a, 0.00 along b and 0.00 along c). The first transition at that point whose mean Kane energy is 1 eV or more lies 2.63 eV higher.", "Some polarisation reaches 1 per μm at 0.50 eV, and at 0.65 eV all of them do, a spread of 0.15 eV. By axis, it is first reached at 0.50 eV along a, 0.51 eV along b and 0.65 eV along c.", "Up to 8 eV, the mean ε₂, smoothed by 0.1 eV, has a peak of 32 at 1.0 eV.", "Light of 589 nm lies above the direct gap, so the index there is the real part of a complex one, which we haven't tested and which can change fast with the wavelength. The mean index doesn't rise from 656 nm to 486, where it is 4.56 and 3.53, so it has no Abbe number.", "Sunlight (AM1.5G) offers 66.8 mA/cm² above the band gap of 0.43 eV, of which a film 500 nm thick on a mirror, with no reflection at its front, absorbs 66.6 by direct transitions. With only the radiative loss of a perfect absorber with that gap, a film's efficiency would be 11.2%.", "The remaining notes are on the crystal's structure and ground state.", "Calculated moments can open a gap as narrow as this crystal's in one that is really a metal, as r²SCAN's do in TaSe₂, though a real gap may also be wider."]}, "run_times": {"this_property": ["HSE06 single point with band energies, 4 runs (12 atoms, 54 k-points, spin-polarised): from 53 s (bands at 6 k-points) to 60 s (bands at 10 k-points) on 16 vCPUs (AMD EPYC), summing to 3.7 min.", "HSE06 single point (12 atoms, 54 k-points, spin-polarised): 37 s on 16 vCPUs (AMD EPYC).", "r²SCAN single point with independent-particle optics (12 atoms, 224 k-points, 112-point k-mesh for the optics, 148 bands, k·p interpolation between the k-points, spin-polarised): 3.1 min on 4 vCPUs (AMD EPYC).", "r²SCAN single point with independent-particle optics (12 atoms, 224 k-points, 1 k-point for the optics, 55 empty bands, spin-polarised): 2.7 min on 4 vCPUs (AMD EPYC).", "Together these used 93 vCPU-minutes."]}}